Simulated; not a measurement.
{"formula": "FeRhTeO6", "space_group": "P4_2nm", "property": "band gap", "method": {"name": "HSE06, without phonons or spin–orbit coupling, but for the values that name the coupling", "program": "dft", "known_error": "In our tests on 44 magnetic insulators of 3d metals, HSE06 missed the measured gap, mostly an edge of absorption, by 0.7 eV on average, and was usually too wide."}, "notes": ["Whether the gap is direct is judged in the zone of the magnetic cell, which is twice as large as the crystal's primitive cell and folds its bands.", "That is with the moments along c, and is only an estimate, since a magnet's band edges may be other states in the two methods.", "The remaining notes are on the crystal's structure and ground state.", "r²SCAN+U can choose the wrong magnetic order, or give one to a crystal that really has none."], "structure": {"cell": {"a": 4.616, "c": 9.185}, "sites": [["Fe", "2a", 0, 0, 0], ["Rh", "2a", 0, 0, 0.33], ["Te", "2a", 0, 0, 0.6652], ["O", "4c", 0.1901, 0.1901, 0.8272], ["O", "4c", 0.1917, 0.1917, 0.503], ["O", "4c", 0.2019, 0.2019, 0.1613]], "relaxed_in": "r²SCAN+U (U = 2.5 eV on Fe)", "starting_structure": "a calculated one from the Alexandria database"}, "values": {"band_gap_eV": 2.43, "gap_type": "direct", "least_direct_gap_eV": 2.43, "band_gap_with_spin_orbit_eV": 2.44, "sizes_of_the_largest_moments_within_atomic_spheres_μB": {"Fe": 4.04}}, "ground_state": {"method": "r²SCAN+U", "program": "dft", "energy_above_hull_meV_per_atom": 0, "band_gap_eV": 1.05, "band_gap_with_spin_orbit_eV": 1.06, "magnetic_order": "antiferromagnetic"}, "notes_on_the_results": {"notes": ["The gap with spin–orbit coupling is HSE06's, plus the 0.01 eV that the coupling adds to the gap in r²SCAN+U on this structure."]}, "run_times": {"this_property": ["HSE06 single point with band energies (36 atoms, 45 k-points, bands at 7 k-points, spin-polarised): 3.1 min on 32 vCPUs (AMD EPYC)."]}}